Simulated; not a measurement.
{"film": "W", "face": "W(110)", "precursor": "W(CH3)6", "co_reactants": ["O2", "H2"], "about": "A calculated cycle of thermal atomic layer deposition (ALD), in growth on one face of the film itself, so it says nothing of nucleation on another material. Its values are calculated, and use a measurement only where they say so. The precursor and the process may never have been tried, and volatility wasn't calculated. * marks an adsorbed species, (g) a gas and (s) a solid. Formulas show which atoms are joined, and no multiple bonds.", "caveat": "In rev-vdW-DF2's tests of this slab with Cl, CO and an adatom, a finer k-mesh than the energies' moved an energy of adsorption by up to 0.04 eV (2.1%), a wider cell (where the site was the same) by 0.010 eV (0.5%), and more held layers by 0.02 eV (0.8%), where the percentages are of those energies' mean size.", "series": ["Thermal ALD on W(110) with O2 and then H2, in which the metal's precursor changes", "Thermal ALD on W(110) from W(CH3)6, in which the co-reactant changes", "Thermal ALD from W(CH3)6 and O2 and then H2, in which the film or its face changes"], "conditions": "W(CH3)6 at 10 Pa for 2 s, then O2 at 100 Pa for 10 s, then H2 at 100 Pa for 10 s, each followed by 5 s in vacuum.", "method": {"slab": "The slab was cut from the crystal at rev-vdW-DF2's lattice (a = 3.172 Å), and is 6.7 Å thick, with its lowest 50% of atoms held.", "dft": "Plane-wave PAW DFT in our DFT code. Each adsorbed fragment and each step was calculated alone on a slab about 11 to 14 Å wide. Learned potentials proposed poses and paths, and rev-vdW-DF2 gave the structures and the adsorbates' harmonic vibrations. r²SCAN+rVV10, optB88-vdW and RPBE are single points on those. optB88-vdW is close kin to rev-vdW-DF2, so their agreement shows little. RPBE has no dispersion, and can leave a molecule unbound on those structures, which acts as a false barrier to its landing, so its kinetics means little for bulky precursors.", "network": "The steps were listed by rule: the loss of each ligand, the scissions of small fragments, chosen transfers of H and of ligands, and the ways to volatile products. A step outside that list may be faster. A metal complex or silane that any of our cycles doses is taken only in the pose in which it lands, even where a step makes it on the face. Some have a form that is lower by 0.2 to about 2 eV, so such a step can be far too slow. No step here joins C* to C2*, which can matter. ", "rates": "Harmonic transition-state theory, on the adsorbates' own modes less a saddle's lowest, with those under 50 cm⁻¹ raised to that, and ideal gases with their full entropy. There's no tunnelling, and equivalent paths count once. Diffusion and a molecule's landing in its adsorbed state are assumed to have no barrier. An atom joins or leaves a solid, with no barrier, as a bare adatom. On a flat face a lone one usually lies well above the solid, so the last ligand may leave more easily at a real step or island. A metal atom can also do so with one of the face's O, as at a kink, and in a further run with one halogen. Either can give etching, which may or may not be real. Where DFT's layers of a compound film's own elements, or of Al or Zn, gather into islands, atoms also pass straight between those and the solids, which can speed etching as well as growth, though a step's values are a lone adatom's. Other atoms first have to leave theirs.", "simulation": "Our own mean-field rate equations, with 15 sites a nm² and nothing fitted to measurements, ran from the clean face for up to 100 cycles. Residues can go on building up for thousands, so even a growth that isn't marked as still changing may later fall, or stop. By-products never return, one with a metal, Si or B but no C or H leaves no faster than its vapour pressure in that functional allows (where it isn't also a reactant, and the calculated solids and 100 Pa of O2 can make it up; RPBE's is often many powers of ten above the others', and can give false etching), and the face keeps its structure. In a cycle, residues stay on top and block the face, and a solid that their chemical potentials favour is only noted. The precursor was also run by itself, on the steps that all its cycles on this face share, and once more with its metal's carbides, nitrides, oxides and phosphides free to grow and one atomic layer of the film within reach. Any carbon of its own can also become graphite, with no barrier, in a third such run, and in no other. In those three its own O, and its N except on a nitride, are crowded as its other fragments are. No other solid has a surface of its own, so the model can miss the growth of an oxide that ends a real window. The cycles ended sooner only where they repeated exactly, or were very slow to integrate. Any others are marked as still changing if their deposit varied by over 5% plus 0.005 atoms a nm² in the last 30, unless they swing. A swing's mean can depend on the time steps. Bare foreign adatoms that are under 1e-20 a site name no solid, unless the face also holds islands of them, or bare carbon chains.", "crowding": "A fragment's binding weakens as in DFT's layers of it, or of one with the same two or more atoms other than H, and steeply beyond the densest, which a small cell can make too sharp for a large ligand. Any other, and NH3, is raised by the layer's spreading pressure times its van der Waals footprint, and if it's volatile by at most its binding. Any attraction in DFT's layers is left out, unless single atoms gather into islands. A gas with a calculated vapour pressure counts as volatile above 1e-4 Pa, a sharp switch that can itself start or stop the growth. Only this cycle's own layers lend their curves, so another cycle on this face may crowd the same fragment differently. A molecule that may lie on top of the layer takes almost no room, so one that evaporates slowly can pile up past a layer. A metal complex's saddle is raised as its reactants are, and any other by the mean of its two sides. There are no hydrogen bonds between unlike species, so NH3 and H2O are hindered too much. In 5678 of our rev-vdW-DF2 calculations of a fragment or a saddle in a layer of another, made after this rule was chosen, the mean rise was 0.52 eV, and 0.80 eV by this rule, whose mean error was 0.50 eV (77% of the rises' mean size). 40% of those layers were of O, CO, Cl or F, and 75% on pure metals. A full layer can jam, since a step's products need their whole size in it, which can give a false lack of growth. Growth can be very sensitive to those sizes: making one residue 7% smaller cut one cycle's a hundredfold, and giving fragments that differ only in H their own sizes, in place of one, moved some onsets by over 200 K, in several functionals alike. The model also assumes that H crowds only H, that bare metal atoms crowd only each other, that a co-reactant's own O, N, halogen, Si, B, Al or Zn species crowd only each other (but for O beside a halide or oxide precursor), and that all the rest crowd each other. In DFT's layers those groups do crowd each other. The assumption stands in for a real layer's defects and for reactions on top of it, so the groups' amounts can add up to more than a real face holds. One further run has a single group."}, "checks_against_measurements": ["This model missed our pass mark against published processes (70% of each outcome right, and temperatures within 50 K, better than guessing their median and 75% in order). So did an earlier version, whose cases guided its changes. It ran at its own doses, on flat faces, and is fitted to no case, but wasn't built blind to any. Growth counted, self-limited or not, at any temperature that the paper tried, unless one foreign solid stayed favoured. The figures are rev-vdW-DF2's. Its new cases are too few for a pass. Of 6 processes that grew the metal, it grew it in 3, but all of those are just old cases with one more dose. In 6 that grew an oxide or a nitride, it grew no metal, but nothing else either. For 7 precursors, its temperatures of decomposition were a mean 219 K from the published ones (42% of the absolute temperature; +162 K with its sign), or 120 K (23%; +40 K) if their carbon can become graphite, against 85 K for guessing their median. Many of the published ones are only upper bounds, and one is disputed. On the old cases, which are no test of the changes, it grew the metal in 19 of the 24 that did (RPBE in 4, and rev-vdW-DF2 in 2 if every adsorbate crowds every other), and wrongly in 3 of the 11 that didn't. It was off by 78 K (16%; +58 K) in 18 lowest reported temperatures of growth, against 47 K for guessing, and by 267 K (50%; +255 K) in 8 of decomposition, or 126 K (24%; +37 K) with graphite, against 86 K. Temperatures outside 50 to 650 °C count as those ends, and without graphite 9 of the 15 precursors didn't decompose below 650 °C. Most of the processes that grew the metal burn the ligands of Ru, Rh or Ir, and none confirms the model's growth from a chloride, or of a silicide or an aluminide.", "The model also missed our pass mark on published processes for Co, Cu, Ni, Pt, W and four nitrides, with no silicide or aluminide among them. They were listed beforehand, but the model was then changed after runs on closely related cycles, and a few weren't calculated. In rev-vdW-DF2 it grew the metal in 13 of 15 that did (7 if every adsorbate crowds every other, and 4 in RPBE), though two of those were only a Cu precursor's own decomposition. The count stayed at 13 until more of nitrogen's steps were added, which made it 14, but that came after these results had been seen, so the gain is no test. It grew the metal in just 2 of 12 more that had been set aside as poorer tests. It grew a conducting nitride in 2 of 10 that did, and only from 450 °C. Of 28 that gave an oxide, another nitride or nothing, it wrongly grew the conductor in 11 (4 with that crowding), and nothing in 14. With O₂ or O₃ as the only co-reactant, all 12 processes of Co, Cu, Ni and W really gave oxides, but it gave the metal in 7. It was off by a mean 122 K (23% of the absolute temperature; +89 K with its sign) in 11 lowest reported temperatures of growth, most of all on the nitrides, against 79 K for guessing their median. In 11 temperatures of decomposition, many only bounds and none on Cu or Ni, it was off by 264 K (51%; +264 K), or 135 K (26%; +84 K) with graphite, against 66 K. Those figures count as 650 °C the 2 that didn't grow below that, and the 7 that didn't decompose (1 with graphite).", "Against the tabulated enthalpies of 26 whole reactions of 12 precursors (halides, carbonyls and RuO₄), for each molecule of precursor, the mean absolute error was 1.57 eV (47% of the mean size) in rev-vdW-DF2, 1.59 (47%) in r²SCAN+rVV10, 1.94 (57%) in optB88-vdW and 1.76 (52%) in RPBE. Every one was too far uphill in every method, so the methods' spread doesn't show this error. VASP repeated three of them in all but RPBE, and was a further 0.05 to 0.36 eV uphill (2% to 13% of the error). In rev-vdW-DF2, 93 differences between them of over 0.3 eV (5.1 on average) were 15% off, and 95% had the right sign. So rev-vdW-DF2 missed our pass mark (0.5 eV and 15%). For 3 that burn two precursors' ligands, the mean absolute error was 5.53 eV (8.9% of the mean size) in rev-vdW-DF2, 4.46 (7.1%) in r²SCAN+rVV10, 5.67 (9.1%) in optB88-vdW and 4.88 (7.8%) in RPBE. So rev-vdW-DF2 missed our pass mark (the same).", "Against 15 barriers of small molecules on Ru, Rh, Ir and NiAl, derived from measurements (three are those of functionals that match molecular beams, one of them RPBE), the mean absolute error was 0.41 eV (46% of the mean size) in rev-vdW-DF2, 0.50 (55%) in r²SCAN+rVV10, 0.35 (39%) in optB88-vdW and 0.16 (18%) in RPBE. On average rev-vdW-DF2 put the 7 from the gas 0.56 eV (77%) too low, the 5 splittings on the surface 0.29 eV (31%) too low and the 3 recombinations 0.28 eV (22%) too high. In rev-vdW-DF2, 29 differences between them of over 0.2 eV (0.87 on average) were 58% off, and 86% had the right sign. So rev-vdW-DF2 missed our pass mark (0.2 eV and 25%, with differences under 50% off and 85% right in sign). RPBE met it. Trends between faces are barely tested. No measured case had a halogen, a precursor or a large ligand, or was on Mo or a silicide.", "Against 9 binding energies of H, O and small molecules on Ru, Rh and Ir, derived from measurements, the mean absolute error was 0.33 eV (29% of the mean size) in rev-vdW-DF2, 0.49 (43%) in r²SCAN+rVV10, 0.33 (29%) in optB88-vdW and 0.29 (25%) in RPBE. In rev-vdW-DF2, all of them were too strong. RPBE's error is mostly that of NH₃ and two alkanes, which it binds too weakly or not at all. In rev-vdW-DF2, 7 differences between them of over 0.2 eV (0.61 on average) were 25% off, and 100% had the right sign. So rev-vdW-DF2 missed our pass mark (0.2 eV and 25%, with differences under 50% off and 85% right in sign). Trends between faces are barely tested. No measured case had a halogen, a precursor or a large ligand, or was on Mo or a compound."], "this_network": {"fragments": 49, "steps": {"with a saddle": 93, "with no saddle on their lowest proposed path": 1, "with an estimated top": 3}, "layers": 10}, "how_steps_are_given": "Each functional's list is the reaction energy and the barrier (electronic, in eV), and log10 of the rate constant per second at 200, 300 and 400 °C. All are for the bare face, and count from reactants that lie apart, so crowding changes them. A rate is the constant times each reactant's coverage, and a landing's is for one site at its dose's pressure. The bonds and the prefactor are rev-vdW-DF2's, and the prefactor goes with the electronic barrier at 300 °C. The lists of fastest steps rank only scissions, chosen transfers and desorption, and not additions or most other reverse steps, which may be faster.", "cycle": {"simulation": "rev-vdW-DF2's at 300 °C", "outcome": "self-limited growth", "its last cycle's balance for each W atom, to two figures, without traces but with side reactions, which an endless supply of gas can make huge": "W(CH3)6(g) + 7.1 O2(g) → W(s) + 6 CO2(g) + 6.7 H2(g) + 2.3 H2O(g)", "route": "One closed route along that cycle's net flows, for one unit of W. Others run beside it, so its net reaction needn't be the balance. On balance this route takes up no H2.", "net": {"reaction": "W(CH3)6(g) + 6 O2(g) → W(s) + 6 CO2(g) + 9 H2(g)", "electronic energy, and free energy at 200, 300 and 400 °C with each gas at 1 bar, in eV": {"rev-vdW-DF2": [-24.44, -29.94, -30.81, -31.7], "r²SCAN+rVV10": [-23.36, -28.85, -29.73, -30.62], "optB88-vdW": [-24.39, -29.88, -30.75, -31.65], "RPBE": [-24.02, -29.52, -30.39, -31.28]}, "agreement": "The functionals agree on the sign at 300 °C, where they differ by up to 1.08 eV, or 4% of its mean size.", "by_other_methods": {"about": "Enthalpy at 298 K, partly from measurement. The gases and the solid's free atoms are in each method, in Gaussians, with rev-vdW-DF2's vibrations. The atoms condense by their elements' measured enthalpies of sublimation (CRC Handbook, 2000), and a compound forms from its elements in rev-vdW-DF2. It has no spin–orbit coupling, whose lowering of a heavy atom would put deposition further downhill. No rate or simulation uses it. Against the tabulated enthalpies of 12 reductions of gaseous halides and oxides by H₂, the mean absolute error was 0.46 eV (20% of the mean size) in ωB97M-V, 0.55 (23%) in ωB97M(2) and 0.35 (15%) in CCSD(T). So ωB97M-V missed our pass mark (0.5 eV and 15%). On the 26 reactions by which the slabs' methods were checked, the mean absolute error was 0.72 eV (21% of the mean size) in ωB97M-V, 0.85 (25%) in ωB97M(2) and 0.32 (9.4%) in CCSD(T). On the 3 that burn ligands, the mean absolute error was 1.68 eV (2.7% of the mean size) in ωB97M-V, 1.68 (2.7%) in ωB97M(2) and 0.32 (2.1%) in CCSD(T) (on the 1 that gave a value). No scored case had Rh or Ir.", "enthalpy_at_25_°C_eV": {"CCSD(T)": -26.93, "ωB97M-V": -26.46, "ωB97M(2)": -26.26}}}, "doses": [{"dose": "W(CH3)6", "sum": "W(CH3)6(g) → W(s) + 9 H2(g) + 3 C2*", "steps": [{"step": "W(CH3)6(g) → W(CH3)6*", "rev-vdW-DF2": [-0.84, 0.0, 3.7, 3.6, 3.6], "r²SCAN+rVV10": [-1.05, 0.0, 3.7, 3.6, 3.6], "optB88-vdW": [-0.88, 0.0, 3.7, 3.6, 3.6], "RPBE": [0.32, 0.32, -3.2, -2.5, -2.0]}, {"step": "W(CH3)6* → W(CH3)5* + CH3*", "rev-vdW-DF2": [-4.26, 0.04, 11.7, 11.7, 11.8], "r²SCAN+rVV10": [-4.71, 0.02, 12.0, 12.0, 12.0], "optB88-vdW": [-3.77, 0.09, 11.2, 11.3, 11.4], "RPBE": [-3.08, 0.17, 10.4, 10.6, 10.8], "bonds_at_the_saddle": "W–C 2.31 Å", "log10_prefactor": 12.1}, {"step": "W(CH3)5* → W(CH3)4* + CH3*", "note": "Its lowest proposed path had no saddle. Any further barrier is the height of a pose on that path over the lowest one.", "rev-vdW-DF2": [-0.69, 0.07, 12.4, 12.5, 12.6], "r²SCAN+rVV10": [-0.83, 0.05, 12.6, 12.6, 12.7], "optB88-vdW": [-0.68, 0.04, 12.6, 12.7, 12.7], "RPBE": [-0.68, 0.0, 13.0, 13.0, 13.0], "log10_prefactor": 13.1}, {"step": "W(CH3)4* → W(CH3)3* + CH3*", "rev-vdW-DF2": [-0.65, 0.05, 12.5, 12.6, 12.7], "r²SCAN+rVV10": [-0.73, 0.03, 12.7, 12.8, 12.8], "optB88-vdW": [-0.64, 0.06, 12.5, 12.5, 12.6], "RPBE": [-0.88, 0.04, 12.6, 12.7, 12.7], "bonds_at_the_saddle": "W–C 2.95 Å", "log10_prefactor": 13.0}, {"step": "W(CH3)3* → W(CH3)2* + CH3*", "rev-vdW-DF2": [-0.95, 0.19, 10.7, 11.0, 11.3], "r²SCAN+rVV10": [-1.1, 0.2, 10.6, 10.9, 11.2], "optB88-vdW": [-0.83, 0.18, 10.8, 11.1, 11.4], "RPBE": [-0.74, 0.22, 10.4, 10.8, 11.1], "bonds_at_the_saddle": "W–C 2.71 Å", "log10_prefactor": 12.7}, {"step": "W(CH3)2* → W(CH2)(CH3)* + H*", "rev-vdW-DF2": [-0.2, 0.4, 10.0, 10.6, 11.0], "r²SCAN+rVV10": [-0.32, 0.43, 9.7, 10.3, 10.8], "optB88-vdW": [-0.07, 0.43, 9.7, 10.3, 10.8], "RPBE": [-0.02, 0.44, 9.6, 10.2, 10.7], "bonds_at_the_saddle": "C–H 1.62 Å", "log10_prefactor": 14.1}, {"step": "W(CH2)(CH3)* → W(CH3)* + CH2*", "rev-vdW-DF2": [0.05, 0.59, 8.0, 9.2, 10.0], "r²SCAN+rVV10": [0.03, 0.58, 8.1, 9.3, 10.1], "optB88-vdW": [-0.04, 0.51, 8.9, 9.9, 10.6], "RPBE": [-0.25, 0.35, 10.6, 11.3, 11.8], "bonds_at_the_saddle": "W–C 2.98 Å", "log10_prefactor": 14.4}, {"step": "W(CH3)* → W(CH2)* + H*", "rev-vdW-DF2": [-0.41, 0.39, 8.5, 9.0, 9.4], "r²SCAN+rVV10": [-0.53, 0.47, 7.7, 8.3, 8.8], "optB88-vdW": [-0.24, 0.49, 7.5, 8.1, 8.6], "RPBE": [0.02, 0.7, 5.2, 6.3, 7.1], "bonds_at_the_saddle": "C–H 1.56 Å", "log10_prefactor": 12.5}, {"step": "W(CH2)* → W* + CH2*", "rev-vdW-DF2": [-0.39, 0.22, 10.5, 10.8, 11.1], "r²SCAN+rVV10": [-0.41, 0.2, 10.6, 11.0, 11.2], "optB88-vdW": [-0.41, 0.21, 10.5, 10.9, 11.2], "RPBE": [-0.43, 0.22, 10.4, 10.8, 11.1], "bonds_at_the_saddle": "W–C 3.13 Å", "log10_prefactor": 12.8}, {"step": "CH3* → CH2* + H*", "times": "4", "rev-vdW-DF2": [-0.43, 0.58, 8.4, 9.3, 10.0], "r²SCAN+rVV10": [-0.52, 0.62, 8.0, 8.9, 9.6], "optB88-vdW": [-0.39, 0.6, 8.1, 9.1, 9.7], "RPBE": [-0.39, 0.62, 8.0, 9.0, 9.7], "bonds_at_the_saddle": "C–H 1.69 Å", "log10_prefactor": 14.4}, {"step": "CH2* → CH* + H*", "times": "6", "rev-vdW-DF2": [-0.88, 0.18, 11.9, 12.1, 12.2], "r²SCAN+rVV10": [-1.08, 0.09, 12.8, 12.9, 12.9], "optB88-vdW": [-0.86, 0.22, 11.4, 11.7, 11.9], "RPBE": [-0.92, 0.15, 12.2, 12.3, 12.5], "bonds_at_the_saddle": "C–H 1.46 Å", "log10_prefactor": 13.7}, {"step": "CH* → C* + H*", "times": "6", "rev-vdW-DF2": [0.11, 1.28, 0.6, 2.8, 4.4], "r²SCAN+rVV10": [0.01, 1.27, 0.7, 2.9, 4.4], "optB88-vdW": [0.17, 1.33, 0.1, 2.3, 4.0], "RPBE": [0.25, 1.32, 0.2, 2.5, 4.1], "bonds_at_the_saddle": "C–H 1.58 Å", "log10_prefactor": 14.1}, {"step": "2 C* → C2*", "times": "3", "rev-vdW-DF2": [-0.17, 1.71, -4.8, -1.7, 0.5], "r²SCAN+rVV10": [-0.07, 1.87, -6.5, -3.1, -0.7], "optB88-vdW": [-0.24, 1.65, -4.1, -1.1, 1.0], "RPBE": [-0.37, 1.5, -2.5, 0.2, 2.2], "bonds_at_the_saddle": "C–C 2.04 Å", "log10_prefactor": 13.4}, {"step": "2 H* → H2*", "times": "9", "rev-vdW-DF2": [1.03, 1.07, 2.5, 4.6, 6.0], "r²SCAN+rVV10": [1.21, 1.23, 0.6, 3.0, 4.8], "optB88-vdW": [1.0, 1.05, 2.8, 4.7, 6.1], "RPBE": [1.01, 1.06, 2.7, 4.7, 6.1], "bonds_at_the_saddle": "H–H 1.05 Å", "log10_prefactor": 14.0}, {"step": "H2* → H2(g)", "times": "9", "rev-vdW-DF2": [0.43, 0.43, 10.3, 11.0, 11.5], "r²SCAN+rVV10": [0.58, 0.58, 8.8, 9.7, 10.4], "optB88-vdW": [0.37, 0.37, 11.0, 11.5, 11.9], "RPBE": [0.25, 0.25, 12.2, 12.6, 12.8], "log10_prefactor": 14.8}, {"step": "W* → W(s)", "reaction_energy_eV": {"rev-vdW-DF2": -1.3, "r²SCAN+rVV10": -1.36, "optB88-vdW": -1.22, "RPBE": -1.2}}]}, {"dose": "O2", "sum": "6 O2(g) + 3 C2* → 6 CO2(g)", "steps": [{"step": "O2(g) → O2*", "times": "6", "rev-vdW-DF2": [-1.62, 0.0, 5.2, 5.1, 5.1], "r²SCAN+rVV10": [-1.41, 0.0, 5.2, 5.1, 5.1], "optB88-vdW": [-1.65, 0.0, 5.2, 5.1, 5.1], "RPBE": [-1.17, 0.0, 5.2, 5.1, 5.1]}, {"step": "O2* → 2 O*, with no saddle by assumption", "times": "6", "note": "Many starts of O2* fell apart as they relaxed on the learned potential PET-MAD, so the simulation lets it split and rejoin with no saddle, beside any path that has one. DFT didn't test that.", "reaction_energy_eV": {"rev-vdW-DF2": -6.97, "r²SCAN+rVV10": -7.58, "optB88-vdW": -6.98, "RPBE": -6.43}}, {"step": "C2* + O* → CCO*", "times": "3", "rev-vdW-DF2": [2.29, 2.89, -17.4, -12.1, -8.3], "r²SCAN+rVV10": [2.57, 3.2, -20.7, -14.8, -10.6], "optB88-vdW": [2.31, 2.9, -17.4, -12.1, -8.3], "RPBE": [2.12, 2.87, -17.2, -11.9, -8.1], "bonds_at_the_saddle": "C–O 1.58 Å", "log10_prefactor": 13.4}, {"step": "CCO* → CO* + C*", "times": "3", "rev-vdW-DF2": [-0.27, 0.83, 4.9, 6.5, 7.6], "r²SCAN+rVV10": [-0.43, 0.89, 4.3, 6.0, 7.1], "optB88-vdW": [-0.26, 0.77, 5.6, 7.0, 8.0], "RPBE": [-0.22, 0.62, 7.2, 8.3, 9.2], "bonds_at_the_saddle": "C–C 1.76 Å", "log10_prefactor": 13.8}, {"step": "C* + O* → CO*", "times": "3", "rev-vdW-DF2": [1.85, 2.49, -13.0, -8.4, -5.2], "r²SCAN+rVV10": [2.06, 2.76, -15.9, -10.8, -7.2], "optB88-vdW": [1.81, 2.45, -12.6, -8.0, -4.9], "RPBE": [1.53, 2.36, -11.6, -7.2, -4.2], "bonds_at_the_saddle": "C–O 1.88 Å", "log10_prefactor": 13.5}, {"step": "CO* + O* → CO2*", "times": "6", "rev-vdW-DF2": [1.52, 1.69, -5.3, -2.2, 0.0], "r²SCAN+rVV10": [1.7, 1.89, -7.4, -3.9, -1.4], "optB88-vdW": [1.53, 1.68, -5.2, -2.1, 0.1], "RPBE": [1.56, 1.71, -5.5, -2.4, -0.1], "bonds_at_the_saddle": "C–O 1.69 Å", "log10_prefactor": 12.7}, {"step": "CO2* → CO2(g)", "times": "6", "rev-vdW-DF2": [1.63, 1.63, -0.7, 2.3, 4.4], "r²SCAN+rVV10": [1.89, 1.89, -3.5, 0.0, 2.4], "optB88-vdW": [1.58, 1.58, -0.2, 2.7, 4.7], "RPBE": [0.7, 0.7, 9.2, 10.4, 11.3], "log10_prefactor": 16.6}]}]}, "competing_reactions": {"fastest_steps_of_each_reactant_and_ligand": {"W(CH3)6*": [{"step": "W(CH3)6* → W(CH3)5* + CH3*", "values": "as above"}, {"step": "W(CH3)6* → W(CH2)(CH3)5* + H*", "rev-vdW-DF2": [-3.23, 0.41, 9.3, 9.9, 10.2], "r²SCAN+rVV10": [-3.65, 0.43, 9.1, 9.7, 10.1], "optB88-vdW": [-2.73, 0.47, 8.7, 9.3, 9.8], "RPBE": [-1.92, 0.58, 7.5, 8.3, 9.0], "bonds_at_the_saddle": "C–H 1.49 Å", "log10_prefactor": 13.5}, {"step": "W(CH3)6* + H* → W(CH3)5* + CH4*", "note": "Its top isn't a converged saddle, but is held where a learned potential's was. In DFT further bonds parted beyond its top.", "rev-vdW-DF2": [-3.4, 0.3, 9.3, 9.8, 10.2], "r²SCAN+rVV10": [-3.56, 0.31, 9.2, 9.7, 10.1], "optB88-vdW": [-3.08, 0.32, 9.1, 9.7, 10.1], "RPBE": [-2.66, 0.39, 8.3, 9.0, 9.5], "log10_prefactor": 12.5}, {"step": "W(CH3)6* → W(CH3)6(g)", "rev-vdW-DF2": [0.84, 0.84, 7.5, 9.0, 10.0], "r²SCAN+rVV10": [1.05, 1.05, 5.2, 7.1, 8.4], "optB88-vdW": [0.88, 0.88, 7.1, 8.7, 9.7], "RPBE": [-0.32, 0.0, 13.0, 13.1, 13.1], "log10_prefactor": 16.4}], "O2*": [{"step": "O2* → 2 O*, with no saddle by assumption", "values": "as above"}, {"step": "O2* → 2 O*", "rev-vdW-DF2": [-6.97, 0.11, 11.4, 11.6, 11.7], "r²SCAN+rVV10": [-7.58, 0.09, 11.6, 11.8, 11.9], "optB88-vdW": [-6.98, 0.1, 11.5, 11.6, 11.8], "RPBE": [-6.43, 0.18, 10.6, 10.9, 11.2], "bonds_at_the_saddle": "O–O 1.30 Å", "log10_prefactor": 12.5}, {"step": "O2* → O2(g)", "rev-vdW-DF2": [1.62, 1.62, -0.9, 2.0, 4.0], "r²SCAN+rVV10": [1.41, 1.41, 1.3, 3.8, 5.5], "optB88-vdW": [1.65, 1.65, -1.2, 1.7, 3.7], "RPBE": [1.17, 1.17, 3.9, 5.9, 7.3], "log10_prefactor": 16.2}], "H2*": [{"step": "H2* → 2 H*", "rev-vdW-DF2": [-1.03, 0.04, 13.0, 13.1, 13.0], "r²SCAN+rVV10": [-1.21, 0.02, 13.0, 13.1, 13.1], "optB88-vdW": [-1.0, 0.06, 12.9, 12.9, 12.9], "RPBE": [-1.01, 0.05, 13.0, 13.0, 13.0], "bonds_at_the_saddle": "H–H 1.05 Å", "log10_prefactor": 13.4}, {"step": "H2* → H2(g)", "values": "as above"}], "CH3*": [{"step": "CH3* → CH2* + H*", "values": "as above"}, {"step": "CH3* + O* → CH2* + OH*", "rev-vdW-DF2": [0.86, 1.4, -0.7, 1.7, 3.4], "r²SCAN+rVV10": [0.89, 1.47, -1.5, 1.0, 2.8], "optB88-vdW": [0.88, 1.46, -1.4, 1.1, 2.9], "RPBE": [0.9, 1.45, -1.3, 1.2, 3.0], "bonds_at_the_saddle": "C–H 1.59 Å, H–O 1.21 Å", "log10_prefactor": 14.0}, {"step": "CH3* → CH3(g)", "rev-vdW-DF2": [2.71, 2.71, -11.5, -6.5, -3.1], "r²SCAN+rVV10": [2.76, 2.76, -11.9, -6.9, -3.4], "optB88-vdW": [2.58, 2.58, -10.0, -5.3, -2.1], "RPBE": [2.09, 2.09, -4.8, -1.1, 1.5], "log10_prefactor": 17.3}]}, "the_precursor_alone": {"about": "One dose and purge of the precursor on the clean face at 400 °C, in rev-vdW-DF2's simulation.", "gases_given_off_less_taken_up_per_nm2": {"H2(g)": 21, "W(CH3)6(g)": -2.3, "CH4(g)": 0.006}, "left_on_each_nm2": {"C2*": 7.0}, "one_of_its_routes": "W(CH3)6(g) → W(s) + 9 H2(g) + 3 C2*", "steps": [{"step": "W(CH3)6(g) → W(CH3)6*", "values": "as above"}, {"step": "W(CH3)6* → W(CH3)5* + CH3*", "values": "as above"}, {"step": "W(CH3)5* → W(CH3)4* + CH3*", "values": "as above"}, {"step": "W(CH3)4* → W(CH3)3* + CH3*", "values": "as above"}, {"step": "W(CH3)3* → W(CH3)2* + CH3*", "values": "as above"}, {"step": "W(CH3)2* → W(CH2)(CH3)* + H*", "values": "as above"}, {"step": "W(CH2)(CH3)* → W(CH3)* + CH2*", "values": "as above"}, {"step": "W(CH3)* → W(CH2)* + H*", "values": "as above"}, {"step": "W(CH2)* → W* + CH2*", "values": "as above"}, {"step": "CH3* → CH2* + H*", "times": "4", "values": "as above"}, {"step": "CH2* → CH* + H*", "times": "6", "values": "as above"}, {"step": "CH* → C* + H*", "times": "6", "values": "as above"}, {"step": "2 C* → C2*", "times": "3", "values": "as above"}, {"step": "2 H* → H2*", "times": "9", "values": "as above"}, {"step": "H2* → H2(g)", "times": "9", "values": "as above"}, {"step": "W* → W(s)", "values": "as above"}]}, "by_thermodynamics": {"about": "Each reactant's most favourable overall reaction by itself or with the film, whatever its rate, among the calculated solids and this network's gases, by rev-vdW-DF2's free energy at 300 °C.", "W(CH3)6": {"reaction": "5 W(s) + W(CH3)6(g) → 6 WC(s) + 9 H2(g)", "electronic energy, and free energy at 200, 300 and 400 °C with each gas at 1 bar, in eV": {"rev-vdW-DF2": [-3.92, -9.65, -10.49, -11.33], "r²SCAN+rVV10": [-2.99, -8.71, -9.55, -10.39], "optB88-vdW": [-3.48, -9.2, -10.04, -10.88], "RPBE": [-1.57, -7.3, -8.13, -8.98]}, "agreement": "The functionals agree on the sign at 300 °C, where they differ by up to 2.36 eV, or 25% of its mean size."}, "O2": {"reaction": "0.7234 W(s) + O2(g) → 0.04255 W17O47(s)", "electronic energy, and free energy at 200, 300 and 400 °C with each gas at 1 bar, in eV": {"rev-vdW-DF2": [-6.19, -5.28, -5.1, -4.92], "r²SCAN+rVV10": [-6.32, -5.42, -5.24, -5.06], "optB88-vdW": [-6.47, -5.56, -5.38, -5.2], "RPBE": [-5.42, -4.51, -4.33, -4.15]}, "agreement": "The functionals agree on the sign at 300 °C, where they differ by up to 1.05 eV, or 21% of its mean size."}, "H2": "none"}, "decomposition_in_the_gas": {"method": "Single points in Gaussian bases in our DFT code, on PBE0-D3(BJ) structures, for the single steps that a search with the learned potential OrbMol-v2 found likeliest. Saddles have transition-state theory's rates, and bonds that break without one a ceiling, from rejoining at every collision. The rates are for 10 Pa of the vapour in 100 Pa of N2, and are forward ones alone, so less is lost where the products rejoin. Surfaces, chains and routes of several steps aren't counted, and can be far faster. Against 5 measured rates of silanes' and aluminium alkyls' eliminations at high pressure, the rates were off by a mean factor of 18.1 in ωB97M-V, 19.8 in PBE0-D3(BJ) and 86.0 in r²SCAN-D4. As free-energy barriers, in ωB97M-V, 8 differences between them of over 0.2 eV (0.68 on average) were 29% off, and 100% had the right sign. So ωB97M-V missed our pass mark (tenfold, with differences under 50% off and 85% right in sign). No transition metal's rate was checked, nor the slowing at low pressure. These rates aren't in the simulation.", "W(CH3)6": {"fastest_at_400_°C": "W(CH3)6 → W(CH3)5 + CH3", "log10 of a ceiling on the calculated channels' forward rate per second at 200, 300 and 400 °C": {"ωB97M-V": [3.1, 5.5, 6.3], "PBE0-D3(BJ)": [3.7, 5.7, 6.4], "r²SCAN-D4": [4.3, 5.9, 6.5], "ωB97M(2)": [1.8, 4.8, 6.1], "CCSD(T)": [2.6, 5.3, 6.2]}}, "O2": {"fastest_at_400_°C": "O2 → 2 O", "log10 of a ceiling on the calculated channels' forward rate per second at 200, 300 and 400 °C": {"ωB97M-V": [-48.3, -38.7, -32.0], "PBE0-D3(BJ)": [-49.1, -39.4, -32.5], "r²SCAN-D4": [-51.4, -41.2, -34.1], "ωB97M(2)": [-47.9, -38.4, -31.7], "CCSD(T)": [-45.8, -36.6, -30.2]}}, "H2": {"fastest_at_400_°C": "H2 → 2 H", "log10 of a ceiling on the calculated channels' forward rate per second at 200, 300 and 400 °C": {"ωB97M-V": [-39.8, -31.6, -25.8], "PBE0-D3(BJ)": [-38.0, -30.1, -24.5], "r²SCAN-D4": [-39.4, -31.3, -25.6], "ωB97M(2)": [-39.8, -31.6, -25.8], "CCSD(T)": [-40.2, -31.9, -26.1]}}}}, "simulated_growth": {"about": "Simulated every 25 °C. Growth is the metal's atoms a nm² in the last cycle, and counts from 0.15. It's unlimited, as in chemical vapour deposition, if it's over 30 or if a dose of the precursor by itself still deposits over a quarter as much after 200 to 1,900 s of it, on the shared steps, which lack any traps or routes that this cycle's add. That deposit may then still be changing, by tenfold or more. What one reactant deposits otherwise is named at about that share, and etching is a net loss of the metal. Such rates assume an endless supply of gas. Self-limited growth needn't be saturated, since the cycle may clear the residues that stop a reactant by itself. A window is where growth is self-limited, the metal's share of the deposit is within 9 at.% of the film's, the precursor doesn't go on depositing with its residues, and no foreign solid is named. One is named only if it's favoured at the end of every dose (in unlimited growth, of the precursor's), among the elements and the incomplete set of compounds, nearly all binary, that were calculated. The face also has to hold over one atom a nm² of each of its foreign elements, even if only in whole ligands, so a solid may be favoured within a window too. Of several, the one that gains most for each of its atoms is named, though another may be more stable. Where the cycles swing, and no solid passes that test in all of them, one that passes it in over half of them is named. All four functionals put every checked deposition from a halide, a carbonyl or RuO4 too far uphill, by about half of its enthalpy's mean size, so a lack of growth, or etching, may be false even where they agree.", "doubt": "The precursor's carbon has no sink in the model's main runs, so any that stays shuts the face, and limits the growth by assumption. A lack of deposition by the precursor alone, or a window's upper end, is therefore no sign that it's stable. In the other limit, if its carbon can also become graphite with no barrier, which may be too easy, the precursor alone first goes on depositing at 100 °C in rev-vdW-DF2. Only bare C atoms and chains become graphite, so any other fragments can jam the face, and delay that by over 100 K. At 125 °C in r²SCAN+rVV10 the cycles don't settle, but swing, and their mean is given. Such swings need the model's uniform layer, and may not be real. Near or below the simulated amounts of O*, DFT's layers rebuild the face or react, so their saturation is unsure, and a real face may go on reacting. Whether rev-vdW-DF2 has a window rests on which adsorbates are assumed to crowd each other.", "rev-vdW-DF2": {"outcomes": {"50 to 75 °C": "no growth of W, with solid W17O47 favoured", "100 to 150 °C": "self-limited growth, with solid W17O47 favoured", "175 to 650 °C": "self-limited growth"}, "°C": [100, 150, 200, 250, 300, 350, 400], "W in a cycle": [2.8, 2.8, 2.7, 2.4, 2.3, 2.4, 2.4], "W from the precursor alone, with no sink for its carbon": [0, 0, 0, 0, 0, 0, 0], "W from the precursor alone, if its residues can form solids, and its carbon graphite, with no barrier": [0.99, 6.3, 6.4, 5.9, 5.5, 5.4, 5.5], "C left in broken ligands by its first dose": [14, 14, 13, 13, 14, 14, 14], "at_75_°C_where_the_cycles_give_no_growth": {"left_on_each_nm2": {"O*": 20, "H*": 13, "CHCHO*": 4.8, "CHCO*": 0.69}}}, "r²SCAN+rVV10": {"outcomes": {"50 °C": "self-limited growth, with solid W17O47 favoured", "75 °C": "no growth of W, with solid WO3 favoured", "100 °C": "no growth of W, with solid W17O47 favoured", "125 to 225 °C": "self-limited growth, with solid W17O47 favoured", "250 °C": "self-limited growth, with solid WO2 favoured", "275 °C": "self-limited growth", "300 to 325 °C": "self-limited growth, with solid WO2 favoured", "350 to 650 °C": "self-limited growth"}, "°C": [100, 150, 200, 250, 300, 350, 400], "W in a cycle": [0, 2.8, 2.7, 2.7, 2.3, 2.3, 2.4], "W from the precursor alone, with no sink for its carbon": [0, 0, 0, 0, 0, 0, 0], "W from the precursor alone, if its residues can form solids, and its carbon graphite, with no barrier": [0.026, 2.0, 8.6, 8.2, 7.7, 7.4, 7.4], "where_the_layer_swings_from_cycle_to_cycle_so_that_the_last_ones'_mean_is_given": "125 °C", "C left in broken ligands by its first dose": [14, 14, 14, 14, 14, 14, 14]}, "optB88-vdW": {"outcomes": {"50 to 250 °C": "self-limited growth, with solid W17O47 favoured", "275 to 650 °C": "self-limited growth"}, "°C": [100, 150, 200, 250, 300, 350, 400], "W in a cycle": [2.6, 2.7, 2.7, 2.5, 2.3, 2.4, 2.4], "W from the precursor alone, with no sink for its carbon": [0, 0, 0, 0, 0, 0, 0], "W from the precursor alone, if its residues can form solids, and its carbon graphite, with no barrier": [0.73, 4.9, 5.8, 5.2, 4.7, 4.4, 4.3], "C left in broken ligands by its first dose": [13, 14, 13, 13, 14, 14, 14]}, "RPBE": {"outcomes": {"50 to 150 °C": "no growth of W, with solid WO3 favoured", "175 to 425 °C": "no growth of W, with solid W17O47 favoured", "450 to 650 °C": "no growth of W"}, "°C": [100, 150, 200, 250, 300, 350, 400], "W in a cycle": [0, 0, 0, 0, 0, 0, 0], "W from the precursor alone, with no sink for its carbon": [0, 0, 0, 0, 0, 0, 0], "W from the precursor alone, if its residues can form solids, and its carbon graphite, with no barrier": [0, 0, 0, 0, 0, 0, 0], "C left in broken ligands by its first dose": [0, 0, 0, 0, 0, 0, 0.0089], "at_400_°C_where_the_cycles_give_no_growth": {"left_on_each_nm2": {"O*": 14}, "most_limiting_step": "W(CH3)6* → W(CH3)5* + CH3*, in the dose and purge of W(CH3)6. Its barrier on the bare face is 0.17 eV. Made ten times faster both ways, it raises the growth a few cycles later from 0.0015 to 0.014, the most of 23 tried that pile up no residue. Over the last 20 of 200 more cycles the mean growth is 0.014 with that haste, and 0.0015 without."}}, "rev-vdW-DF2, if every adsorbate crowds every other": {"50 to 150 °C": "no growth of W, with solid W17O47 favoured", "175 °C": "no growth of W, with solid C favoured", "200 to 650 °C": "no growth of W, with solid W17O47 favoured"}}, "one_simulated_cycle": {"about": "Cycle 3 of rev-vdW-DF2's simulation at 300 °C, on each nm². Only the largest amounts are given.", "doses": [{"dose": "W(CH3)6", "gases_given_off_less_taken_up": {"H2(g)": 21, "W(CH3)6(g)": -2.3, "CO2(g)": 0.023, "CO(g)": 0.013, "CH4(g)": 0.0057}, "left_after_its_purge": {"O*": 14, "C2*": 6.6, "C*": 0.56}}, {"dose": "O2", "gases_given_off_less_taken_up": {"O2(g)": -16, "CO2(g)": 14}, "left_after_its_purge": {"O*": 19}}, {"dose": "H2", "gases_given_off_less_taken_up": {"H2(g)": -5.3, "H2O(g)": 5.3}, "left_after_its_purge": {"O*": 14}}]}, "simulated_window_up_to_400_°C": {"rev-vdW-DF2": "175 to 400 °C", "r²SCAN+rVV10": "275 and 350 to 400 °C", "optB88-vdW": "275 to 400 °C", "RPBE": "none", "agreement": "The functionals disagree on whether there is one.", "rev-vdW-DF2, if every adsorbate crowds every other": "none", "what the precursor's own deposition leaves of each window if its carbon can also become graphite with no barrier": {"rev-vdW-DF2": "none", "r²SCAN+rVV10": "none", "optB88-vdW": "none"}, "caveat": "Within rev-vdW-DF2's window, a long dose of the precursor by itself favours solid C. It might go on decomposing on that solid, which the model can't show, so a real window may end far lower.", "solids_within_a_cycle": "At 300 °C rev-vdW-DF2 favours solid C after W(CH3)6, by 0.58 eV an atom; and W17O47 after O2, by 1.75 eV an atom; and W17O47 after H2, by 0.67 eV an atom. The model keeps such atoms on top, for another dose to remove, so a real film may be less pure, or that solid.", "self-limited growth, without the window's other conditions": {"rev-vdW-DF2": "100 to 400 °C", "r²SCAN+rVV10": "50 and 125 to 400 °C", "optB88-vdW": "50 to 400 °C", "RPBE": "none"}}}